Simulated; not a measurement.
{"formula": "Ba2Cu7Al12", "space_group": "P-6", "property": "Bader charges", "method": {"name": "r²SCAN, with Bader's analysis of the density", "program": "our DFT code", "known_error": "In our tests on over 100 crystals, our DFT code's and VASP's mean charges of an element differed by 0.01 e in the median, and by about 0.3 e at most, in perchlorates, where our DFT code's match a calculation with all the electrons."}, "notes": ["Sites are numbered by element in the order of the structure's list, and are given only where an element's atoms differ by 0.05 e or more.", "A Bader charge is not an oxidation state: in a salt it's usually smaller, and in an alloy it also counts how the atoms share the space.", "Our own script averages the atoms' charges, and gives any maximum of the density on a bond between two like atoms of a non-metal or metalloid to those atoms.", "Electrons between the atoms, as in an electride, count as an atom's unless the density has a maximum there."], "structure": {"cell": {"a": 10.12, "c": 4.062}, "sites": [["Ba", "1a", 0, 0, 0], ["Ba", "1d", "1/3", "2/3", 0.5], ["Cu", "1e", "2/3", "1/3", 0], ["Cu", "3j", 0.0473, 0.441, 0], ["Cu", "3k", 0.2654, 0.2362, 0.5], ["Al", "3j", 0.1062, 0.722, 0], ["Al", "3j", 0.3861, 0.1908, 0], ["Al", "3k", 0.0349, 0.2837, 0.5], ["Al", "3k", 0.5471, 0.4278, 0.5]], "relaxed_in": "r²SCAN", "starting_structure": "a calculated one from the Alexandria database"}, "values": {"mean_charges_e": {"Ba": 1.09, "Cu": -2.04, "Al": 1.01}, "charges_of_unlike_sites_e": {"Cu1": -2.01, "Cu2": -1.82, "Cu3": -2.27, "Al1": 0.94, "Al2": 1.26, "Al3": 0.84, "Al4": 1.0}, "mean_basin_volumes_Å3": {"Ba": 23.9, "Cu": 23.7, "Al": 12.2}}, "ground_state": {"method": "r²SCAN", "program": "our DFT code", "energy_above_hull_meV_per_atom": 89, "magnetic_order": "none"}, "run_times": {"this_property": ["Our DFT code, r²SCAN single point with Bader charges (21 atoms, 300 k-points): 40 s on 16 vCPUs (Intel Xeon)."]}}